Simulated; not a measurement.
{"formula": "NaRhF4", "space_group": "P2_1/c", "property": "refractive index and optical absorption", "method": {"name": "r²SCAN by independent particles, moved to HSE06's gap, without excitons, local fields, phonons or spin–orbit coupling", "program": "dft"}, "notes": ["If this gap lies between the filled and the empty d levels of Rh, excitations within that shell can absorb light far below it.", "The onsets share the error of HSE06's gap. In our tests on 13 compounds of Ru, Rh or Os without moments, to which it gave under 2.3 eV, HSE06's gap was always wider than the measured one, by 0.35 eV on average.", "Coordinates of k are in the reciprocal axes of the conventional cell.", "The remaining notes are on the crystal's structure and ground state.", "In our tests on compounds of Rh, Ir, Pd, Pt or Au with oxygen or a halogen, the gap in r²SCAN was typically 30 to 50% narrower than HSE06's, which may itself be too wide."], "caution": "Some of these results are doubtful; see the notes after them.", "values": {"refractive_index_at_long_wavelengths": 1.75, "electronic_permittivity": 3.06, "refractive_index_at_589_nm": 1.82, "refractive_index_at_589_nm_by_polarisation": {"along a": 1.69, "along b": 1.87, "perpendicular to the ab plane": 1.89}, "birefringence_at_long_wavelengths": 0.132, "birefringence_at_589_nm": 0.197, "abbe_number": 12, "onset_of_direct_absorption_at_1_per_μm_eV": 3.19, "onset_above_band_gap_eV": 0.02, "onset_of_direct_absorption_at_10_per_μm_eV": 3.62, "direct_absorption_at_589_nm_per_μm": 0, "efficiency_of_an_ideal_solar_cell_0.5_μm_thick_by_direct_absorption_percent": 2.8}, "structure": {"cell": {"a": 5.678, "b": 4.966, "c": 5.255, "beta": 97.45}, "sites": [["Na", "2a", 0, 0, 0], ["Rh", "2d", 0.5, 0, 0.5], ["F", "4e", 0.1833, 0.1393, 0.3772], ["F", "4e", 0.3776, 0.6728, 0.3008]], "relaxed_in": "r²SCAN", "starting_structure": "a calculated one from the Open Quantum Materials Database"}, "ground_state": {"method": "r²SCAN", "program": "dft", "energy_above_hull_meV_per_atom": 12, "magnetic_order": "none"}, "notes_on_the_results": {"notes": ["The shift to HSE06's gap, of 1.75 eV, is probably set by d or f levels. It would then be false for the other transitions, and this spectrum far from the real one.", "Every transition is moved up by 1.75 eV, which makes the least direct gap 3.18 eV, as in HSE06. That is also its band gap, to within 0.02 eV.", "The transition across r²SCAN's least direct gap, at the zone-boundary point k = (0.5, 0, 0), is forbidden or nearly so: its Kane energy 2|p|²/m is under 0.01 eV. No transition at that point up to 3.0 eV higher has a mean Kane energy of 1 eV.", "Some polarisation reaches 1 per μm at 3.18 eV, and at 3.67 eV all of them do, a spread of 0.49 eV. The first polarisation lies along b and the last perpendicular to the bc plane, 90° apart.", "Up to 10 eV, the mean ε₂, smoothed by 0.1 eV, has peaks of 3.0 at 3.9 eV, 5.0 at 8.5 eV and 3.2 at 9.2 eV.", "Sunlight (AM1.5G) offers 1.1 mA/cm² above the band gap of 3.17 eV, of which a film 500 nm thick on a mirror, with no reflection at its front, absorbs 1.1. With only the radiative loss of a perfect absorber with that gap, a film's efficiency would be 2.8%. That is as uncertain as the absorption near the edge.", "The shift exceeds the gap that it corrects, so the strength of the absorption near the edge is uncertain.", "Spin–orbit coupling, which is left out, narrows the band gap by 0.06 eV, and may move the onsets by as much.", "The remaining notes are on the crystal's structure and ground state.", "The crystal lies 12 meV per atom above another structure of this formula, one built by analogy with a form of NaSbF₄, in space group P2_1/c too but with its atoms arranged differently."], "on_the_method": {"known_error": "In our test on pyrite, in which so large a shift was set by d levels, this method put the edge of absorption over 1 eV too high."}}, "run_times": {"this_property": ["HSE06 single point with band energies (12 atoms, 108 k-points, bands at 5 k-points): 24 s on 16 vCPUs (Intel Xeon).", "r²SCAN single point with independent-particle optics (12 atoms, 120 k-points, 60-point k-mesh for the optics, 98 bands, k·p interpolation between the k-points): 47 s on 4 vCPUs (Intel Xeon).", "r²SCAN single point with independent-particle optics (12 atoms, 120 k-points, 1 k-point for the optics, 26 empty bands): 16 s on 4 vCPUs (Intel Xeon).", "Together these used 11 vCPU-minutes."]}}